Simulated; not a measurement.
{"formula": "CuSbF6", "space_group": "Fm-3m", "property": "Seebeck coefficient against doping and temperature", "of": {"carriers": "electrons"}, "method": {"name": "Boltzmann equation at a constant relaxation time, on r²SCAN's bands with spin–orbit coupling", "program": "The DFT code and BoltzTraP2 26.3.1", "known_error": "In our tests on six undoped semimetals at 300 K, it had the wrong sign in four, and missed the measured coefficients by 9 to 177 μV/K. In later tests with the DFT code on ScAs and WSi₂, whose bands overlap by over 1 eV, it had the right signs, and missed their small coefficients by up to 7 μV/K. In our tests on 18 doped crystals with gaps under 1 eV in r²SCAN, it missed 76 measured coefficients by 24 μV/K in the median, and nine in ten by under 100."}, "notes": ["BoltzTraP2 interpolated the bands from 126 k-points that symmetry leaves distinct, and misses further points near the edges by about 2 meV.", "Each mass is that of one parabolic band with as many electrons and the same conductivity or Seebeck coefficient. Those are of the electrons alone, and count the undoped crystal's own among them.", "While one sign of carrier conducts, the coefficient depends on how the relaxation time changes with energy, and not on its length. The second set of values has scattering in proportion to the density of states, which in doped crystals missed measurements by more, nearly always falling short, and sometimes had the wrong sign. Among undoped semimetals it had the measured sign in CoSi, NbP, NbAs, TaAs and ScAs, but on r²SCAN's bands not in Fe₂VAl.", "Doping only moves the Fermi level in the static crystal's bands, which is crude at 10²¹ per cm³. Phonon drag and polarons are left out, and whether the crystal can be so doped or so heated isn't calculated.", "The remaining notes are on the crystal's structure and ground state.", "r²SCAN puts Cu's and Ag's filled d levels too high, so such a compound's gap is typically 1 to 2 eV too narrow, and can close."], "caution": "Some of these results are doubtful; see the notes after them.", "values": {"net_doping_per_cm3": [1e+18, 1e+19, 1e+20, 1e+21], "seebeck_coefficient_microvolt_per_K": {"300 K": [-15, -16, -25, -17], "600 K": [-30, -30, -34, -34], "900 K": [-41, -41, -44, -48]}, "seebeck_coefficient_with_scattering_by_density_of_states_microvolt_per_K": {"300 K": [-95, -94, -84, -8], "600 K": [-76, -76, -71, -18], "900 K": [-69, -68, -65, -27]}, "conductivity_over_relaxation_time_1e18_per_ohm_m_s": {"300 K": [14, 14, 14, 45], "600 K": [21, 22, 22, 45], "900 K": [29, 29, 29, 46]}, "undoped_seebeck_coefficient_microvolt_per_K": {"300 K": -15, "600 K": -29, "900 K": -41}, "undoped_seebeck_coefficient_with_scattering_by_density_of_states_microvolt_per_K": {"300 K": -95, "600 K": -77, "900 K": -69}, "undoped_conductivity_over_relaxation_time_1e18_per_ohm_m_s": {"300 K": 14, "600 K": 21, "900 K": 29}, "undoped_carriers_of_each_sign_per_cm3": {"300 K": 2.7e+20, "600 K": 4.1e+20, "900 K": 5.6e+20}, "fermi_level_above_the_conduction_band_bottom_eV": {"300 K": [0.09, 0.09, 0.1, 0.4], "600 K": [0.15, 0.15, 0.16, 0.4], "900 K": [0.21, 0.21, 0.22, 0.4]}, "conductivity_mass_in_electron_masses": {"300 K": [0.67, 0.67, 0.66, 0.63], "600 K": [0.62, 0.62, 0.62, 0.63], "900 K": [0.62, 0.62, 0.62, 0.64]}, "seebeck_mass_in_electron_masses": {"300 K": [1.2, 1.2, 1.1, 0.57], "600 K": [0.81, 0.8, 0.78, 0.58], "900 K": [0.69, 0.69, 0.68, 0.59]}, "highest_power_factor_over_relaxation_time_1e10_W_per_m_K2_s": {"300 K": 2.7, "600 K": 6.1, "900 K": 10}, "doping_at_that_power_factor_per_cm3": {"300 K": 4e+20, "600 K": 7e+20, "900 K": 9e+20}, "seebeck_coefficient_at_that_power_factor_microvolt_per_K": {"300 K": -37, "600 K": -43, "900 K": -49}, "overlap_of_these_bands_eV": 0.05}, "structure": {"cell": {"a": 8.066}, "sites": [["Cu", "4a", 0, 0, 0], ["Sb", "4b", 0.5, 0.5, 0.5], ["F", "24e", 0.259, 0, 0]], "relaxed_in": "r²SCAN", "starting_structure": "a calculated one, made by putting other elements into a structure from the Materials Project or the Crystallography Open Database and relaxing it with the learned potential PET-OMat"}, "ground_state": {"method": "r²SCAN", "program": "dft", "energy_above_hull_meV_per_atom": 62, "magnetic_order": "none"}, "notes_on_the_results": {"notes": ["The undoped crystal's own electrons and holes change the coefficient by 10 μV/K or more up to 10²⁰ per cm³ at 300 K, up to 10²⁰ at 600 K and up to 10²⁰ at 900 K, and the second set's often at heavier doping and lower temperature too. Those values hang on the overlap, and on giving electrons and holes the same relaxation time. r²SCAN can close a real gap. HSE06 gives these bands a gap of 0.42 eV.", "The bands have an overlap of 0.05 eV, against a gap or overlap of under 0.05 eV without spin–orbit coupling. A narrow gap or an overlap can change much with the method, and these results with it.", "Within 0.3 eV of their bottom, the conduction bands have minima at a point near k = (0.14, 0.14, 0.14) (8 valleys). Here k is in the reciprocal axes of the conventional cell. Valleys with a barrier of under 15 meV between them count as one.", "If the real crystal has a gap, even HSE06 may leave it too narrow or closed, since the structure was relaxed without one, which can move the bonds that set it.", "The undoped values hang on the overlap, and the coefficient above all on the assumption that electrons and holes have the same relaxation time.", "The highest power factor is sought among the dopings of 10¹⁷ to 10²¹ per cm³ that give the coefficient the carriers' own sign, and leave the Fermi level within 0.5 eV of the overlap. At 300, 600 and 900 K its coefficient is under 100 μV/K in size, so the carriers' own conduction of heat would leave a poor thermoelectric."]}, "run_times": {"this_property": ["r²SCAN+SOC single point with band energies, 3 runs (8 atoms, 432 k-points): from 9 s (bands at 20 k-points) to 10 s (bands at 74 k-points) on 16 vCPUs (AMD EPYC), summing to 28 s.", "BoltzTraP2, band interpolation and Boltzmann transport (8 atoms, 6 bands, 126 irreducible k-points): 7 s on 4 vCPUs (Intel Xeon).", "BoltzTraP2, band interpolation and search for valleys (8 atoms, 6 bands, 126 irreducible k-points): 3 s on 4 vCPUs (Intel Xeon).", "Together these used 8.1 vCPU-minutes."]}}